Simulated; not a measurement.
{"formula": "Ag2ICl4", "space_group": "C2/m", "property": "Bader charges", "method": {"name": "r²SCAN+rVV10, with Bader's analysis of the density", "program": "our DFT code", "known_error": "In our tests on over 100 crystals, our DFT code's and VASP's mean charges of an element differed by 0.01 e in the median, and by about 0.3 e at most, in perchlorates, where our DFT code's match a calculation with all the electrons."}, "notes": ["Sites are numbered by element in the order of the structure's list, and are given only where an element's atoms differ by 0.05 e or more.", "A Bader charge is not an oxidation state: in a salt it's usually smaller, and in an alloy it also counts how the atoms share the space.", "Our own script averages the atoms' charges, and gives any maximum of the density on a bond between two like atoms of a non-metal or metalloid to those atoms.", "Electrons between the atoms, as in an electride, count as an atom's unless the density has a maximum there.", "The values leave out spin–orbit coupling."], "caution": "The crystal's structure or ground state is in some doubt; see the notes after the results.", "structure": {"cell": {"a": 18.167, "b": 3.878, "c": 12.524, "beta": 119.25}, "sites": [["Ag", "4i", 0.1048, 0, 0.2775], ["Ag", "4i", 0.3844, 0, 1.0458], ["I", "4i", 0.3031, 0, 0.3327], ["Cl", "4i", 0.066, 0, 0.8078], ["Cl", "4i", 0.2396, 0, 0.1055], ["Cl", "4i", 0.4113, 0, 0.8616], ["Cl", "4i", 0.3637, 0, 0.5676]], "relaxed_in": "r²SCAN+rVV10", "starting_structure": "a calculated one from the Alexandria database"}, "values": {"mean_charges_e": {"Ag": 0.72, "I": 0.48, "Cl": -0.48}, "charges_of_unlike_sites_e": {"Cl1": -0.52, "Cl2": -0.43, "Cl3": -0.51, "Cl4": -0.45}, "mean_basin_volumes_Å3": {"Ag": 18.5, "I": 37.6, "Cl": 26.9}}, "ground_state": {"method": "r²SCAN+rVV10", "program": "our DFT code", "energy_above_hull_meV_per_atom": 58, "magnetic_order": "none"}, "notes_on_the_results": {"notes": ["The basins leave out 5% of the cell, where the density is under 0.001 electrons per bohr³.", "The remaining notes are on the crystal's structure and ground state.", "The crystal's relaxation moved far from the starting structure.", "By the formula's charges, there are holes on its Ag or its anions, which r²SCAN+rVV10 may spread too far. So the real crystal may have moments or a gap, as most other salts with such holes do in our calculations."]}, "run_times": {"this_property": ["Our DFT code, r²SCAN+rVV10 single point with Bader charges (14 atoms, 240 k-points): 36 s on 16 vCPUs (Intel Xeon)."]}}